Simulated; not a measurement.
{"formula": "V12MnSi3", "space_group": "Pmmm", "property": "magnetic ground state among collinear orders", "method": {"name": "r²SCAN", "program": "dft", "known_error": "On metals of V to Ni other than oxides and halides in our tests, it told rightly whether a magnet has a net moment or is an antiferromagnet in 82 of 96, made strong magnets' net moments 14% too large on average, and gave moments to 13 of 22 that have no magnetic order."}, "notes": ["The moments are spins alone, and a site's is that within a sphere whose radius is about 0.4 of its atom's shortest bond.", "A label such as V1 counts that element's sites, in the structure's order.", "Moments that are too large can reverse the polarisation's sign, as they do in iron.", "In our tests r²SCAN made most magnetic metals' net moments too large, a few by over half. A weak moment can be several times too large, and even a large one may not be real."], "caution": "Some of these results are doubtful; see the notes after them.", "structure": {"cell": {"a": 4.675, "b": 4.669, "c": 9.362}, "sites": [["V", "2m", 0, 0.2524, 0], ["V", "2n", 0, 0.2472, 0.5], ["V", "2s", 0.5, 0, 0.1202], ["V", "2s", 0.5, 0, 0.3711], ["V", "4x", 0.2541, 0.5, 0.2485], ["Mn", "1f", 0.5, 0.5, 0], ["Si", "1h", 0.5, 0.5, 0.5], ["Si", "2q", 0, 0, 0.2512]], "relaxed_in": "r²SCAN", "starting_structure": "a calculated one from the Alexandria database"}, "values": {"magnetic_order": "ferrimagnetic", "kind_of_order_is_decided_in_this_method": true, "net_moment_μB_per_formula_unit": 0.94, "magnetisation_T": 0.054, "site_moments_μB": {"V1": 0.29, "V2": 0.07, "V3": 0.25, "V5": 0.23, "Mn": -2.0}, "spin_polarisation_at_fermi_level_percent": -22, "list_of_orders": [{"order": "parallel spins on Mn with V1 opposed", "energy_meV_per_magnetic_atom": 0}, {"order": "no moments", "energy_meV_per_magnetic_atom": 85}]}, "ground_state": {"method": "r²SCAN", "program": "dft", "energy_above_hull_meV_per_atom": 7}, "notes_on_the_results": {"notes": ["By their coarse meshes of k-points, the list's energies can be several meV off.", "The polarisation is averaged over about 0.1 eV, and is negative since it favours the minority spin.", "This is the lowest state found from 19 collinear starts. The list's distances and energies, per Mn, are from rougher runs with fewer k-points, on the structure relaxed from parallel spins. With the two compared states relaxed and with the full k-points, the best other state whose large spins aren't parallel lies 61 meV per Mn higher."]}}